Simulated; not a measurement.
{"formula": "C8H12N2NiO4S", "space_group": "Pmc2_1", "property": "electric field gradients and quadrupole couplings", "method": {"name": "r²SCAN+rVV10", "program": "our DFT code", "known_error": "In our tests on 74 crystals, none a known magnet or with a U, 83 quadrupole couplings lay typically 10% from the measured ones, but small ones can be far off, and in four salts with nearly degenerate d orbitals Fe's Mössbauer splittings were mostly 1.6 to 3 times too large."}, "notes": ["The gradients are for atoms at rest. Vzz is the tensor's principal value of largest size. A coupling is the size of eQVzz/h, for the isotope's tabulated quadrupole moment Q (Stone, IAEA, INDC(NDS)-0833, 2021). A site's number counts its element's sites in the structure's order.", "The gradient at Ni is less sure than the known error says. In our repeats of gradients over 0.3 × 10²¹ V/m² that passed our other checks, our DFT code's and VASP's sizes differed by over a quarter at 17 of 48 sites of Ni and 12 of 44 of Ir, against 4% of all others.", "The gradients are those of the magnetic state, whose order, uneven filling of the orbitals or slight distortion can give a site a gradient or an asymmetry that the structure's symmetry forbids. Where it makes a site's atoms differ, the largest is given. An NQR line leaves out the hyperfine field of that order, which would split it.", "Our tests had no ²H, and no ¹⁴N in a molecule. Where water or a CH₃, NH₃ or NH₄ group turns, a measured coupling is an average, and can be far smaller.", "The remaining notes are on the crystal's structure and ground state.", "Without a U, the gap in r²SCAN+rVV10 of a compound with moments on an open d shell can be several times too narrow.", "r²SCAN+rVV10 can choose the wrong magnetic order, or give one to a crystal that really has none."], "caution": "The crystal's structure or ground state is in some doubt; see the notes after the results.", "structure": {"cell": {"a": 10.636, "b": 4.755, "c": 9.602}, "sites": [["N", "4c", 0.3501, 0.0531, 0], ["H", "2a", 0, 0.1456, 0.3644], ["H", "2a", 0, 0.3924, 0.7167], ["H", "4c", 0.2017, 0.4182, 0.1319], ["H", "4c", 0.2184, 0.2311, 0.4214], ["H", "4c", 0.2427, 0.0695, 0.8204], ["H", "4c", 0.3439, 0.008, 0.1034], ["H", "4c", 0.3712, 0.2619, 0.9954], ["Ni", "2b", 0.5, 0.1594, 0.4176], ["C", "2a", 0, -0.023, 0.4408], ["C", "2a", 0, 0.443, 0.1383], ["C", "4c", 0.1144, 0.1257, 0.9891], ["C", "4c", 0.1141, 0.3379, 0.0894], ["C", "4c", 0.2314, 0.0037, 0.4277], ["O", "2b", 0.5, 0.1004, 0.7483], ["O", "2b", 0.5, 0.4582, 0.5753], ["O", "4c", 0.3884, 0.4573, 0.2938], ["S", "2b", 0.5, 0.4096, 0.7284]], "relaxed_in": "r²SCAN+rVV10", "starting_structure": "a measured one from the Crystallography Open Database"}, "values": {"sites": {"N": {"Vzz_1e21_V_per_m2": -6.07, "asymmetry": 0.41, "Vzz_axis": "at 66° to the line to its nearest atom, an H", "isotope": "14N", "quadrupole_coupling_size_MHz": 3.0, "highest_NQR_line_MHz": 2.55}, "H1": {"Vzz_1e21_V_per_m2": 2.8, "asymmetry": 0.09, "isotope": "2H", "quadrupole_coupling_size_MHz": 0.194, "highest_NQR_line_MHz": 0.149}, "H2": {"Vzz_1e21_V_per_m2": 2.84, "asymmetry": 0.06, "isotope": "2H", "quadrupole_coupling_size_MHz": 0.196, "highest_NQR_line_MHz": 0.15}, "H3": {"Vzz_1e21_V_per_m2": 2.8, "asymmetry": 0.08, "isotope": "2H", "quadrupole_coupling_size_MHz": 0.194, "highest_NQR_line_MHz": 0.149}, "H4": {"Vzz_1e21_V_per_m2": 2.68, "asymmetry": 0.08, "isotope": "2H", "quadrupole_coupling_size_MHz": 0.185, "highest_NQR_line_MHz": 0.143}, "H5": {"Vzz_1e21_V_per_m2": 2.73, "asymmetry": 0.07, "isotope": "2H", "quadrupole_coupling_size_MHz": 0.189, "highest_NQR_line_MHz": 0.144}, "H6": {"Vzz_1e21_V_per_m2": 3.48, "asymmetry": 0.09, "isotope": "2H", "quadrupole_coupling_size_MHz": 0.24, "highest_NQR_line_MHz": 0.185}, "H7": {"Vzz_1e21_V_per_m2": 3.33, "asymmetry": 0.07, "isotope": "2H", "quadrupole_coupling_size_MHz": 0.23, "highest_NQR_line_MHz": 0.176}, "Ni": {"Vzz_1e21_V_per_m2": 2.59, "asymmetry": 0.67, "isotope": "61Ni", "quadrupole_coupling_size_MHz": 10.1, "highest_NQR_line_MHz": 5.43}, "C1": {"Vzz_1e21_V_per_m2": 2.48, "asymmetry": 0.13}, "C2": {"Vzz_1e21_V_per_m2": 3.02, "asymmetry": 0.09}, "C3": {"Vzz_1e21_V_per_m2": 2.94, "asymmetry": 0.36}, "C4": {"Vzz_1e21_V_per_m2": 2.55, "asymmetry": 0.09}, "C5": {"Vzz_1e21_V_per_m2": 2.56, "asymmetry": 0.36}, "O1": {"Vzz_1e21_V_per_m2": 13.8, "asymmetry": 0.04, "isotope": "17O", "quadrupole_coupling_size_MHz": 8.55, "highest_NQR_line_MHz": 2.57}, "O2": {"Vzz_1e21_V_per_m2": 13.9, "asymmetry": 0.1, "isotope": "17O", "quadrupole_coupling_size_MHz": 8.61, "highest_NQR_line_MHz": 2.58}, "O3": {"Vzz_1e21_V_per_m2": 12.8, "asymmetry": 0.23, "isotope": "17O", "quadrupole_coupling_size_MHz": 7.91, "highest_NQR_line_MHz": 2.35}, "S": {"Vzz_1e21_V_per_m2": 0.82, "asymmetry": 0.11, "isotope": "33S", "quadrupole_coupling_size_MHz": 1.37, "highest_NQR_line_MHz": 0.688}}}, "ground_state": {"method": "r²SCAN+rVV10", "program": "our DFT code", "energy_above_hull_meV_per_atom": 154, "magnetic_order": "ferromagnetic", "kind_of_order_is_decided_in_this_method": false}, "notes_on_the_results": {"notes": ["By Löwdin's projections, N's p orbital along the axis of Vzz holds 1.66 electrons, and the two across it 1.28 each on average. These counts move charge from anions to cations, so they compare only between sites with like neighbours, and to about 0.03 electron. In our tests such counts followed large changes of a gradient, but not always those of about 10%.", "The remaining notes are on the crystal's structure and ground state.", "The magnetic order is undecided, since the lowest states are too close to rank with confidence.", "The gap depends on the order: in r²SCAN+rVV10 and on the same k-points, another state, with opposed spins and no net moment, has a gap that is 0.06 eV wider."]}, "run_times": {"this_property": ["Our DFT code, r²SCAN+rVV10 single point with electric field gradients (56 atoms, 80 k-points, spin-polarised): 68 s on 16 vCPUs (AMD EPYC).", "Our DFT code, r²SCAN+rVV10 single point (56 atoms, 80 k-points, spin-polarised): 83 s on 16 vCPUs (AMD EPYC).", "Together these used 40 vCPU-minutes."]}}